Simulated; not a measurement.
{"formula": "Ti3GeO8", "space_group": "C222", "property": "orbital make-up of the electronic states", "method": {"name": "r²SCAN, with Löwdin's projections of the states", "program": "our DFT code", "known_error": "In our tests on 61 crystals, our DFT code and VASP agreed within 0.05 eV on a centre and 1 point on a share nine times in ten, but another choice of orbitals often changes a share by 10 to 60% of itself, and typically moves a centre by 0.1 eV, or by 0.3 for an early metal's d and 0.7 for a metal's p."}, "notes": ["Our DFT code projects the states on free atoms' orbitals, made orthogonal by Löwdin's method, and our own script averages over energy, so counts and shares are approximate.", "A shell's centre is the mean energy of the middle 80% of its filled states, over all its element's atoms, and its marks are the means around their 10% and 90% points. Its count includes its share of the bonds, so a formally empty shell has one too.", "What a shell has below the lowest energy that is counted, as in the 2s bands of N, O and F, is left out, so its count can be short.", "Energies are from the valence-band top, and states are counted down to −12 eV, or −17 for Ge 4s. A shell may have gaps between its marks, so its centre is a mean and needn't be a level. Weight in a distant band can pull a mark far out, and the centre too.", "The shares of the highest filled and the lowest empty state are means over any states that are degenerate with them. Those within 0.3 eV can differ, since a flatter band nearby can outweigh that state.", "The rest of the states lies in shells that aren't named, such as most elements' outer s, or in no orbital, as between the atoms. Most metals' empty p shells aren't projected on, so their neighbours' counts and shares take in part of that weight.", "The remaining notes are on the crystal's structure and ground state.", "The gap in r²SCAN is typically 20 to 30% too narrow, by our tests."], "values": {"filled_shells": {"Ti 3d": {"electrons_per_atom": 1.9, "centre_eV": -3.2, "lower_mark_eV": -5.0, "upper_mark_eV": -1.3}, "Ge 4s": {"electrons_per_atom": 0.6, "centre_eV": -7.35, "lower_mark_eV": -7.5, "upper_mark_eV": -4.8}, "Ge 4p": {"electrons_per_atom": 0.9, "centre_eV": -4.53, "lower_mark_eV": -5.2, "upper_mark_eV": -2.3}, "O 2p": {"electrons_per_atom": 4.9, "centre_eV": -2.4, "lower_mark_eV": -4.9, "upper_mark_eV": -0.5}}, "shares_within_0.3_eV_of_the_valence_band_top_percent": {"O 2p": 95, "Ti 3d": 4, "the rest": 1}, "shares_within_0.3_eV_of_the_conduction_band_bottom_percent": {"Ti 3d": 96, "O 2p": 4}, "shares_of_the_highest_filled_state_percent": {"O 2p": 95, "Ti 3d": 4, "the rest": 1}, "shares_of_the_lowest_empty_state_percent": {"Ti 3d": 99, "O 2p": 1}}, "structure": {"cell": {"a": 5.296, "b": 9.565, "c": 5.297}, "sites": [["Ti", "2a", 0, 0, 0], ["Ti", "4k", 0.25, 0.25, 0.7498], ["Ge", "2c", 0.5, 0, 0.5], ["O", "4g", 0, 0.2047, 0], ["O", "4h", 0, 0.301, 0.5], ["O", "8l", 0.2472, 0.4593, 0.7456]], "relaxed_in": "r²SCAN", "starting_structure": "a calculated one from the Alexandria database"}, "ground_state": {"method": "r²SCAN", "program": "our DFT code", "energy_above_hull_meV_per_atom": 30, "magnetic_order": "none"}, "run_times": {"this_property": ["Our DFT code, r²SCAN single point with density of states (12 atoms, 180 k-points, 1,584-point k-mesh for the density of states): 15 s on 16 vCPUs (AMD EPYC)."]}}